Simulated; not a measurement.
{"formula": "SrPb2SnBr8", "space_group": "P2/m", "property": "electric field gradients and quadrupole couplings", "method": {"name": "r²SCAN+rVV10", "program": "dft", "known_error": "In our tests on 74 crystals, 83 quadrupole couplings of various elements lay typically 10% from the measured ones, and within 25% four times in five, though small ones can be far off."}, "notes": ["The gradients are for atoms at rest. Vzz is the tensor's principal value of largest size. A coupling is the size of eQVzz/h, for the isotope's tabulated quadrupole moment Q (Stone, IAEA, INDC(NDS)-0833, 2021). A site's number counts its element's sites in the structure's order.", "Spin–orbit coupling is left out, which can move the gradients at and beside Pb and Sn. In our tests it moved some heavy elements' by next to nothing, and Bi's in Bi₂Se₃ by over half.", "We haven't compared a gradient at Pb with measurement, so the known error doesn't cover it.", "The remaining notes are on the crystal's structure and ground state.", "Without spin–orbit coupling, the gap in r²SCAN+rVV10 of a halide of Tl or Pb is typically about 10% too narrow.", "With spin–orbit coupling a gap in r²SCAN+rVV10 is usually too narrow, so it needn't be nearer the real one than the gap without."], "caution": "Some of these results are doubtful; see the notes after them.", "values": {"sites": {"Sr": {"Vzz_1e21_V_per_m2": 1.7, "asymmetry": 0.91, "isotope": "87Sr", "quadrupole_coupling_size_MHz": 12.5, "highest_NQR_line_MHz": 1.94}, "Pb": {"Vzz_1e21_V_per_m2": -4.6, "asymmetry": 0.7}, "Sn": {"Vzz_1e21_V_per_m2": -1.64, "asymmetry": 0.64}, "Br1": {"Vzz_1e21_V_per_m2": -13.9, "asymmetry": 0.04, "Vzz_axis": "at 85° to its shortest bond (to Pb)", "isotope": "79Br", "quadrupole_coupling_size_MHz": 103, "highest_NQR_line_MHz": 51.7}, "Br2": {"Vzz_1e21_V_per_m2": -18.5, "asymmetry": 0.71, "Vzz_axis": "at 78° to its shortest bond (to Sn)", "isotope": "79Br", "quadrupole_coupling_size_MHz": 138, "highest_NQR_line_MHz": 74.6}, "Br3": {"Vzz_1e21_V_per_m2": 15.3, "asymmetry": 0.96, "Vzz_axis": "at 25° to its shortest bond (to Sn)", "isotope": "79Br", "quadrupole_coupling_size_MHz": 114, "highest_NQR_line_MHz": 65.1}}}, "structure": {"cell": {"a": 6.804, "b": 8.979, "c": 7.061, "beta": 90.19}, "sites": [["Sr", "1a", 0, 0, 0], ["Pb", "2l", 0.5, 0.2529, 0.5], ["Sn", "1b", 0, 0.5, 0], ["Br", "2m", 0.2473, 0, 0.643], ["Br", "2n", 0.2423, 0.5, 0.6509], ["Br", "4o", 0.2518, 0.2554, 0.1444]], "relaxed_in": "r²SCAN+rVV10", "starting_structure": "a calculated one from the Alexandria database"}, "ground_state": {"method": "r²SCAN+rVV10", "program": "dft", "energy_above_hull_meV_per_atom": 51, "magnetic_order": "none"}, "notes_on_the_results": {"notes": ["By Löwdin's projections, Br1's p orbital along the axis of Vzz holds 1.91 electrons, and the two across it 1.76 each on average; Br2's p orbital along the axis of Vzz holds 1.93 electrons, and the two across it 1.73 each on average; Br3's p orbital along the axis of Vzz holds 1.69 electrons, and the two across it 1.86 each on average. These counts move charge from anions to cations, so they compare only between sites with like neighbours, and to about 0.03 electron. In our tests an imbalance of under 0.2 electron followed the gradient poorly.", "Where the asymmetry is near 1, Vzz's sign and axis say little."]}, "run_times": {"this_property": ["r²SCAN+rVV10 single point with electric field gradients (12 atoms, 96 k-points): 21 s on 16 vCPUs (Intel Xeon).", "r²SCAN+rVV10 single point (12 atoms, 96 k-points): 20 s on 16 vCPUs (Intel Xeon).", "Together these used 11 vCPU-minutes."]}}